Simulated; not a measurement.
{"formula": "Pd6Te", "space_group": "R-3m", "property": "optical response and colour of a metal", "method": {"name": "r²SCAN", "program": "dft", "known_error": "In our tests on 21 metals, its reflectance near 633 nm missed the measured one by 4 percentage points in the median, but by 19 to 28 in copper, TiN and AuAl₂, and in an earlier test by 38 in VN."}, "notes": ["The spectrum is that of independent particles, without local fields or spin–orbit coupling. The free electrons' damping isn't calculated, but taken as 0.1 eV. The transitions between bands are smeared by 0.1 eV, and their lifetimes, which would smooth peaks and dips, are left out.", "A reflectance is a flat surface's at normal incidence, and the colour is that of its mirror reflection in daylight. They and ε are means over polarisations. The film is free-standing and has that mean ε, and the sunlight is AM1.5G. The sphere is far smaller than the wavelength, and a value for a range is a mean over photon energy.", "The lowest plasmon is taken as the first energy at which ε₁ rises through zero with an ε₂ under 2, or under 5 if that zero is sharp."], "values": {"unscreened_plasma_energy_of_free_electrons_eV": 4.63, "least_unscreened_plasma_energy_over_polarisations_eV": 3.91, "polarisation_of_plasmon_and_onset": "across c", "lowest_plasmon_eV": null, "interband_onset_eV": null, "reflectance_percent": {"450 nm": 56, "550 nm": 58, "633 nm": 63, "650 nm": 63}, "permittivity_at_633_nm": {"ε1": -8.3, "ε2": 19}, "interband_ε2": {"0.5 eV": 77, "0.75 eV": 44, "1 eV": 34, "1.25 eV": 29, "1.5 eV": 25, "2 eV": 18, "3 eV": 9.8, "5 eV": 5.5}, "plasmonic_quality_−ε1/ε2_at_633_nm": 0.44, "colour_CIELAB": {"L*": 81, "a*": 2, "b*": 4, "C*": 4}, "sunlight_absorbed_by_an_opaque_piece_percent": 35, "daylight_through_a_10_nm_film_percent": 27, "width_of_hyperbolic_range_eV": 0.0, "absorption_of_a_small_sphere_in_water_um2_per_um3": {"400 to 700 nm": 19, "700 to 1350 nm": 4.8}, "mean_interband_ε2_from_800_to_2500_nm": 38}, "structure": {"cell": {"a": 4.487, "c": 19.151}, "sites": [["Pd", "6c", 0, 0, 0.1403], ["Pd", "6c", 0, 0, 0.2876], ["Pd", "6c", 0, 0, 0.4327], ["Te", "3a", 0, 0, 0]], "relaxed_in": "r²SCAN", "starting_structure": "a calculated one from the Alexandria database"}, "ground_state": {"method": "r²SCAN", "program": "dft", "energy_above_hull_meV_per_atom": 43, "magnetic_order": "none"}, "notes_on_the_results": {"notes": ["The free electrons' plasma energy is 4.63 eV (5.0 across c and 3.9 along c). The plasmon is given for light polarised across c, where the crystal conducts best. That polarisation's ε₁ first rises through zero at 5.91 eV, but with an ε₂ of 4.4 that is too damped to count as a plasmon. With such a loss a zero counts only if its width is under a fifth of its energy, and this one's width is 4.20 eV. That polarisation has no plasmon up to 24 eV.", "For light polarised across c, the ε₂ of the transitions between bands is already over 1 at 0.3 eV, the lowest energy that is looked at, so no onset is given.", "The absorption of a small sphere of it in water has no strong, clear peak between 0.5 and 5 eV, but rises to 77 μm² per μm³ by 5 eV. The sphere's plasmon needs ε₁ near −3.5 and a small ε₂.", "From 7.42 eV to 8 eV, the highest that is looked at, ε₁ is negative for one polarisation and positive for another, and that is the widest of several such stretches. But to count as hyperbolic it has to be larger in size than ε₂ in both, and no such range is 0.05 eV wide. Within that stretch it comes nearest at 7.73 eV, where ε is 0.30 + 3.6i across c and −0.30 + 3.7i along c."]}, "run_times": {"this_property": ["r²SCAN single point with independent-particle optics (7 atoms, 675 k-points, 64 empty bands): 15 min on 4 vCPUs (AMD EPYC)."]}}